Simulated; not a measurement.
{"material": "amorphous Hf₅₃La₃₈Zr₉ oxynitride with 36% N", "nominal_atomic_percent": {"Hf": 20.92, "La": 15.0, "N": 21.79, "O": 38.74, "Zr": 3.55}, "how_its_cells_were_made": "The learned potential PET-MAD-S 1.6 cooled 6 melts of about 99 atoms (starting temperature 4400 to 4500 K) at 97 to 99 K/ps, with its pressure corrected to DFT's, to 45% of their starting temperature, and then to 300 K in a few ps. VASP, in r²SCAN+rVV10 without spin, then relaxed each glass's atoms and volume at 0 K. Springs kept the hot anions from pairing. So fast a quench leaves more disorder than a real glass has, and the composition may really crystallise or unmix.", "cell": "Number 2 of 6. One cell's values scatter about the glass's.", "atoms_in_the_cell": {"Hf": 21, "La": 14, "N": 22, "O": 38, "Zr": 4}, "structure": {"method": "A learned potential's quench, last relaxed in r²SCAN+rVV10 by our DFT code.", "cubic_cell_side_angstrom": 11.33, "positions_angstrom": {"Hf": [[6.85, 1.4, 6.15], [1.59, 0.42, 7.6], [5.56, 7.27, 6.13], [4.84, 10.57, 1.57], [7.1, 4.51, 5.21], [1.08, 6.32, 0.84], [7.66, 10.09, 7.98], [4.47, 7.54, 0.53], [10.06, 5.81, 10.23], [3.32, 8.58, 3.5], [1.41, 3.62, 3.26], [8.31, 9.22, 4.52], [0.48, 7.34, 4.12], [1.19, 3.38, 8.92], [2.1, 8.91, 6.44], [4.85, 10.56, 5.43], [3.86, 5.39, 3.52], [3.33, 4.1, 0.47], [1.5, 5.18, 5.95], [10.54, 9.57, 1.91], [7.98, 9.41, 0.48]], "La": [[9.22, 2.0, 8.52], [4.18, 9.93, 8.98], [1.21, 0.25, 3.67], [6.86, 4.26, 0.88], [8.37, 1.13, 3.12], [9.58, 6.51, 6.59], [9.54, 5.47, 2.92], [4.63, 1.99, 3.47], [4.26, 3.48, 6.95], [1.96, 0.72, 11.3], [10.37, 2.8, 0.46], [6.18, 1.37, 10.46], [11.25, 9.07, 9.28], [6.77, 6.85, 9.24]], "N": [[6.08, 9.09, 1.27], [0.46, 10.01, 7.06], [2.75, 3.85, 4.81], [10.73, 5.16, 0.79], [3.19, 10.67, 6.87], [4.04, 10.66, 3.53], [6.79, 0.58, 8.16], [0.26, 5.11, 4.31], [3.13, 6.01, 11.13], [10.04, 10.47, 3.99], [0.47, 11.05, 1.49], [9.08, 4.5, 5.19], [1.75, 3.16, 10.88], [4.53, 7.1, 2.69], [7.04, 10.89, 5.05], [0.4, 7.76, 2.14], [4.04, 8.54, 5.47], [9.12, 1.56, 6.06], [6.75, 7.9, 4.58], [2.22, 4.98, 2.08], [4.83, 1.35, 5.73], [4.65, 7.9, 9.89]], "O": [[0.77, 7.09, 6.31], [8.15, 5.34, 10.46], [4.8, 6.08, 7.88], [8.73, 10.99, 1.28], [1.5, 9.15, 4.38], [2.47, 6.68, 4.38], [7.4, 9.45, 9.86], [2.41, 1.96, 2.4], [9.9, 8.85, 0.05], [10.55, 4.07, 9.45], [6.1, 8.79, 7.48], [11.0, 2.4, 3.43], [6.03, 0.94, 1.73], [2.64, 2.17, 8.09], [0.5, 1.1, 5.89], [3.32, 9.1, 1.36], [0.58, 6.89, 10.25], [5.04, 3.35, 10.83], [2.38, 8.22, 8.32], [9.51, 10.93, 8.28], [2.32, 4.93, 7.96], [5.11, 5.34, 5.18], [7.18, 5.41, 3.11], [6.25, 6.52, 0.54], [6.86, 2.66, 4.28], [6.64, 3.37, 6.87], [8.28, 2.27, 10.63], [0.16, 3.92, 6.89], [8.48, 8.39, 2.34], [1.83, 10.73, 9.43], [4.72, 4.05, 2.17], [8.77, 3.25, 1.94], [4.28, 11.32, 11.05], [0.19, 1.59, 8.93], [7.29, 6.14, 6.74], [9.47, 7.24, 8.84], [9.83, 7.47, 4.5], [8.89, 9.18, 6.45]], "Zr": [[3.22, 6.58, 9.08], [10.21, 10.98, 6.14], [10.45, 3.0, 5.38], [6.61, 7.37, 2.66]]}}, "density": {"method": "The volume that VASP's r²SCAN+rVV10 gave after the learned potential's quench.", "known_error": "It was 4% from the measured density (root mean square) in 45 oxide glasses and dense films.", "g_per_cm3": 7.96}, "thermal_conductivity": {"method": "Calculated by the harmonic theory of Allen and Feldman, in r²SCAN+rVV10 without spin, by our plane-wave PAW DFT code. That relaxed the cell's atoms again at its volume, to 0.003 eV/Å, and found its force constants by perturbation theory, at 500 eV and Γ. They were interpolated to 4×4×4 wavevectors, with the long-ranged forces of the Born charges. A mode's diffusivity sums its couplings to the others by the heat flux, and we gave that sum's delta function a Gaussian's standard deviation of 0.98 meV, which is four spacings of the lower half of the modes. The modes have Bose–Einstein statistics, and the structure is frozen at every temperature. Anharmonicity, the long free paths of sound waves, any electrons' heat and a film's interfaces are left out.", "known_error": "It usually reads low, and it failed its check on films. For about 55 bulk oxide glasses at room temperature, it gave a median 0.8 of the measured value, and 0.65 to 1.1 for eight in ten. About a quarter of those were measured as diffusivities, which we multiplied by our own heat capacities. For 19 oxide and nitride films the median was 0.8 too, but that range was 0.5 to 1.6, and it predicted the changes between one laboratory's films no better than assuming none. In–Zn and In–Ga–Zn oxides read 0.45 to 0.75, and no oxide of Hf or Zr could be checked. Other temperatures are nearly unchecked, and the cold values can be much lower still, as Si₃N₄'s was at 100 K.", "at_300_k_w_per_m_k": 0.74, "along_x_y_and_z_at_300_k_w_per_m_k": [0.756, 0.741, 0.723], "by_temperature_w_per_m_k": {"100 K": 0.399, "150 K": 0.531, "200 K": 0.626, "250 K": 0.693, "300 K": 0.74, "400 K": 0.797, "500 K": 0.828, "600 K": 0.847}}, "dielectric_response": {"method": "Perturbation theory in r²SCAN+rVV10 by our DFT code, on a shifted 2×2×2 mesh, with the ions' part from the harmonic modes at Γ. One soft mode can dominate that part in a cell.", "known_error": "These weren't themselves checked against measurements. In 356 oxide cells both constants were a median 2% above those of a method in VASP, whose static constant erred by about 25% against measured oxides. That one was 1.6 to 1.8 times too high for five of nine films with much La or Zr, and only 0.4 to 0.6 of the four highest measured constants, those of Nb₂O₅, SrTa₂O₆, LaLuO₃ and a bismuth borate.", "electronic_dielectric_constant": 5.38, "static_dielectric_constant": 25.0, "mean_born_charges_e": {"Hf": 4.65, "La": 4.24, "N": -3.32, "O": -2.72, "Zr": 4.8}}, "run_times": ["r²SCAN+rVV10 relaxation, perturbation theory with a field and Allen–Feldman sums in our DFT code (99 atoms): 926 s on 16 vCPUs (AMD EPYC)."]}